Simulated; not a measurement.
{"formula": "RhHfTe4", "space_group": "P2/m", "property": "one free layer's structure and bands, and the energy to peel it off the crystal", "method": {"name": "r²SCAN+rVV10", "program": "dft", "known_error": "In our tests its exfoliation energies lay within the wide scatter of measurements for three crystals and 35% under the one measurement for a fourth, and of gapless layers only graphene has been compared, whose work function it put 0.3 eV too low."}, "notes": ["The layer's values leave out spin–orbit coupling.", "The shortest contact between the crystal's layers is Te–Te.", "The layer was relaxed with about 14 Å of vacuum between its images, keeping its symmetry, and wasn't tested for distortions or unstable vibrations. Its cell is converged to about 0.3% by its stress, with any steps made between relaxations in fixed cells.", "The space group and the ground state are the bulk crystal's, as are the sizes of the errors in the later notes, though their warnings about the method hold for the layer too."], "caution": "Some of these results are doubtful; see the notes after them.", "structure": {"free_layer": {"layer_group_in_its_standard_setting": "p2/m11", "cell": {"a": 3.861, "b": 6.31, "gamma": 90.0}, "columns": ["element", "x", "y", "height_Å"], "atoms": [["Rh", 0.0, 0.0, 0.0], ["Hf", 0.5, 0.5, 0.0], ["Te", 0.0, 0.3248, -1.793], ["Te", 0.5, 0.8622, -1.665], ["Te", 0.5, 0.1378, 1.665], ["Te", 0.0, 0.6752, 1.793]], "relaxed_in": "r²SCAN+rVV10"}, "bulk_crystal": {"cell": {"a": 6.331, "b": 3.884, "c": 6.848, "beta": 91.83}, "sites": [["Rh", "1a", 0, 0, 0], ["Hf", "1e", 0.5, 0.5, 0], ["Te", "2m", 0.3171, 0, 0.7388], ["Te", "2n", 0.1463, 0.5, 0.2407]], "relaxed_in": "r²SCAN+rVV10", "starting_structure": "a calculated one from the Alexandria database"}}, "values": {"exfoliation_energy_meV_per_Å2": 20.0, "exfoliation_energy_meV_per_atom": 82, "exfoliation_energy_from_a_better_stacking_meV_per_Å2": 20.8, "layer_band_gap_eV": 0.0, "layer_states_at_fermi_level_per_eV_per_atom": 0.33, "layer_work_function_eV": 4.99, "layer_magnetic_order": "none", "layer_thickness_between_outermost_nuclei_Å": 3.59, "layer_strain_when_freed_percent": {"least": -0.6, "greatest": -0.3}, "layer_spacing_in_the_crystal_Å": 6.85, "shortest_contact_between_layers_Å": 4.04}, "ground_state": {"method": "r²SCAN+rVV10", "program": "dft", "energy_above_hull_meV_per_atom": 103, "magnetic_order": "none"}, "notes_on_the_results": {"notes": ["By an estimate from runs of rigid layers, the crystal would gain 0.8 meV/Å² by sliding its layers to another stacking."]}, "run_times": {"this_property": ["r²SCAN+rVV10 single point, 11 runs (6 atoms): from 14 s to 38 s (both of those: 1,260 k-points) on 16 vCPUs (AMD EPYC), summing to 3.9 min.", "r²SCAN+rVV10 single point, 2 runs (6 atoms, 126 k-points, cell with vacuum): 23 to 57 s each on 4 vCPUs.", "r²SCAN+rVV10 relaxation in a fixed cell, 4 runs (6 atoms, 126 k-points, cell with vacuum, 4 steps): 11 to 13 s each on 16 vCPUs (AMD EPYC), summing to 47 s.", "r²SCAN+rVV10 single point with band energies (6 atoms, 126 k-points, bands at 176 k-points, cell with vacuum): 18 s on 16 vCPUs (AMD EPYC).", "Together these used 85 vCPU-minutes."]}}